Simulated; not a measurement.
{"material": "C2/c Cu₆Sn₅(110) on Pm-3m VTc(100)", "family": "joints between two conductors", "design": {"substrate": "VTc", "film": "Cu6Sn5", "fit": 1}, "method": "One abrupt interface between two stoichiometric slabs in vacuum, at 0 K, with the film strained to the substrate. Indices are on the axes of each space group's standard setting. Each crystal was relaxed beforehand in r²SCAN+rVV10 in VASP. The learned potential PET-MAD ranked its faces and endings, and with D3 chose the arrangement, and but for magnetic metals and some other magnets set the film's thinning and inner displacements and each slab's far face, which DFT holds as they are. r²SCAN+rVV10 in our DFT code (PAW, 480 eV, dipole correction) relaxed up to 6 Å on each side of the interface, and the same atoms of each slab alone, for up to three pairs of endings. The values are those of the pair with the highest work of separation less the cost of its two cuts, which is the potential's less what the bare slabs gain in DFT.", "check_against_measurements": {"summary": "The works were compared with published values for 30 pairs. The 6 pairs of solid elements, whose values rest on estimated surface energies, were 0.27 J/m² off (root mean square), but the 24 of a metal on a carbide, nitride or boride, mostly measured as liquid drops and then raised by 28% (the median by which the solid metals' calculated surface energies exceed their liquids' measured surface tensions), were 1.3 J/m² too high on average, and their differences hardly beat predicting none (1.15 against 1.26 J/m²). The work functions of 41 faces, nearly all of elements, were 0.31 eV off, and 0.11 eV too low on average. Works between other compounds, and the distance, are unchecked. About a fifth of the library was added after this comparison: most of its magnets, ordered alloys and semimetals, every crystal of over 24 atoms, and those with Pr, Nd or a noble gas.", "properties": {"work of separation": {"bar": "missed, with an error in a change of 1.18 J/m², against a bar of 0.45 and 1.44 for predicting no change", "least_change_taken_as_resolved": "1.45 J/m²"}, "contact potential": {"bar": "missed, with an error in a change of 0.41 eV, against a bar of 0.30 and 0.82 for predicting no change", "least_change_taken_as_resolved": "0.45 eV"}}}, "warnings": ["Nothing tests how far the two crystals would react in time, or whether this interface could be grown. Other faces, endings or oxygen contents can give very different values."], "caution": "Some of these results are doubtful; see the notes after them.", "substrate": {"formula": "VTc", "space_group": "Pm-3m", "lattice_lengths_A": [3.003, 3.003, 3.003], "face": "(100)", "cells_in_the_ending": 1, "outer_planes_before_relaxing": "Tc, V at 1.5 Å", "on_the_relaxed_bare_face": "each element's outermost atom lies at a depth of 0.0 Å for Tc and 1.3 Å for V", "bare_work_function_eV": 3.96}, "film": {"formula": "Cu6Sn5", "space_group": "C2/c", "lattice_lengths_A": [10.944, 7.237, 9.824], "face": "(110)", "cells_in_the_ending": 1, "outer_planes_before_relaxing": "CuSn, Cu₂Sn₂ at 1.0 Å, Cu at 1.3 Å, Sn at 1.9 Å (the cut goes through a plane of Cu₂Sn, and leaves it partly filled, with CuSn)", "on_the_relaxed_bare_face": "each element's outermost atom lies at a depth of 0.0 Å for Sn and 0.3 Å for Cu", "note": "The lattice lengths are the unstrained crystal's, and the bare levels the strained film's.", "bare_work_function_eV": 4.47}, "fit": "1 cell of Cu₆Sn₅(110) on 7 of VTc(100), with [1-10] along [012], in 63.1 Å² and 100 atoms; the film is strained by +2.4% and −3.6% in the plane and +0.9% along its normal", "values": {"work_of_separation_J_per_m2": 3.63, "shortest_distance_across_A": 2.53, "contact_potential_eV": 0.51}, "standard_errors": {"work_of_separation_J_per_m2": 0.02, "contact_potential_eV": 0.02, "shortest_distance_across_A": 0.04}, "definitions": {"work_of_separation_J_per_m2": "The energy to part the interface into two relaxed slabs, with the film still strained.", "shortest_distance_across_A": "The shortest distance between an atom of the substrate and one of the film.", "contact_potential_eV": "The film's work function less the substrate's, on the bare faces that join.", "standard_errors": "Rough allowances for tied endings, a field in a slab, charge in r²SCAN's bands or a semimetal's gap on the k-mesh. They aren't statistical, and leave out the method's own error."}, "search": ["the learned potential PET-MAD, with D3's dispersion, relaxed 48 placings of 6 pairs of endings, and has a work of separation of 3.99 J/m² for this one", "VTc ends, before relaxing and in one cell of its face, in Tc, V at 1.5 Å", "Cu₆Sn₅ ends, before relaxing and in one cell of its face, in CuSn, Cu₂Sn₂ at 1.0 Å, Cu at 1.3 Å, Sn at 1.9 Å (the cut goes through a plane of Cu₂Sn, and leaves it partly filled, with CuSn)"], "other_endings": ["in the same DFT with Cu₆Sn₅ ending in Cu₂, Sn at 0.3 Å, Cu₂Sn₂ at 1.3 Å, Cu at 1.6 Å, which ranks 0.06 J/m² behind: contact potential +0.53 eV and work of separation 3.59 J/m², with a bare work function of 4.49 eV for Cu₆Sn₅ and Cu–Tc nearest across (its joined cell's furthest atom, of Cu, moved 2.52 Å; less sure, for a rearranged joined cell, a rearranged bare slab and the start of a reaction or of mixing)", "in the same DFT with VTc ending in V, Tc at 1.5 Å and Cu₆Sn₅ ending in Cu₂, Sn at 0.3 Å, Cu₂Sn₂ at 1.3 Å, Cu at 1.6 Å, which ranks 0.07 J/m² behind: contact potential +0.47 eV and work of separation 3.63 J/m², with a bare work function of 4.02 eV for VTc, a bare work function of 4.49 eV for Cu₆Sn₅ and Cu–V nearest across (its joined cell's furthest atom, of Cu, moved 2.49 Å; less sure, for a rearranged joined cell, a rearranged bare slab and the start of a reaction or of mixing)", "another pair of endings ties with the first, in this ranking or in the potential's alone, so its values could have come first"], "bonding": "shortest distance across 2.53 Å (Cu–Tc, the film's atom first); contacts within 1.17 times their covalent radii and 0.7 Å of both atoms' shortest: Cu–Tc 20.6 per nm² at 2.53–2.98 Å, Sn–Tc 22.2 per nm² at 2.68–3.15 Å, Cu–V 4.8 per nm² at 2.83–3.22 Å, Sn–V 4.8 per nm² at 3.06–3.32 Å", "structure": {"cell_A": [[3.003, 6.006, 0.0], [-9.009, 3.003, 0.0], [0.0, 0.0, 35.84]], "symbols": "V Tc V Tc V Tc V Tc V Tc V Tc V Tc V Tc V Tc V Tc V Tc V Tc V Tc V Tc V Tc V Tc V Tc V Tc V Tc V Tc V Tc V Tc V Tc V Tc V Tc V Tc V Tc V Tc Cu Sn Sn Cu Cu Sn Sn Sn Cu Cu Cu Sn Cu Cu Sn Cu Cu Cu Sn Sn Sn Cu Cu Sn Sn Cu Cu Sn Sn Sn Cu Cu Cu Sn Cu Cu Sn Cu Cu Cu Sn Sn Sn Cu", "substrate_atoms": 56, "positions_from_the_learned_potential_A": [[-6.0, 3.0, 6.55], [-4.51, 4.51, 7.82], [-6.01, 3.0, 9.41], [-4.5, 4.5, 10.85], [-6.01, 3.0, 12.41], [-4.51, 4.5, 13.86], [-6.0, 3.01, 15.47], [-4.4, 4.61, 16.9], [-6.0, 6.01, 6.55], [-4.51, 7.51, 7.82], [-6.01, 6.01, 9.41], [-4.5, 7.51, 10.85], [-6.01, 6.0, 12.4], [-4.5, 7.51, 13.86], [-5.99, 5.98, 15.46], [-4.53, 7.5, 16.95], [-3.0, 3.0, 6.55], [-1.5, 4.51, 7.82], [-3.0, 3.0, 9.41], [-1.5, 4.5, 10.85], [-3.01, 3.01, 12.38], [-1.51, 4.51, 13.79], [-3.05, 2.99, 15.4], [-1.53, 4.53, 16.63], [-3.0, 6.01, 6.55], [-4.51, 1.5, 7.82], [-3.0, 6.01, 9.41], [-4.5, 1.5, 10.85], [-3.01, 6.01, 12.39], [-4.51, 1.51, 13.83], [-3.02, 6.03, 15.39], [-1.57, 7.49, 16.76], [-9.01, 3.0, 6.55], [-7.51, 4.51, 7.82], [-0.0, 0.0, 9.41], [-7.51, 4.5, 10.85], [-6.0, 9.0, 12.38], [-7.5, 4.5, 13.84], [-8.97, 2.99, 15.37], [-7.52, 4.48, 16.81], [0.0, 3.0, 6.55], [1.5, 4.51, 7.82], [-0.0, 3.0, 9.41], [1.5, 4.5, 10.85], [0.0, 3.0, 12.37], [1.51, 4.5, 13.8], [-0.0, 3.0, 15.33], [1.54, 4.5, 16.66], [0.0, 6.01, 6.55], [-1.5, 1.5, 7.82], [-0.0, 6.01, 9.41], [-1.5, 1.5, 10.85], [-0.0, 6.01, 12.36], [-1.5, 1.5, 13.79], [-0.01, 6.01, 15.33], [-1.47, 1.48, 16.63], [-7.79, 3.08, 29.29], [-3.54, 4.61, 29.26], [-2.66, 7.62, 28.85], [-1.59, 3.2, 28.33], [-5.99, 4.5, 28.34], [-6.38, 7.24, 28.47], [0.46, 1.91, 27.56], [-2.94, 1.17, 27.51], [0.3, 4.54, 27.22], [-4.33, 6.08, 27.13], [-7.36, 2.62, 26.91], [-2.3, 4.61, 26.35], [2.17, 5.78, 26.11], [-2.34, 7.33, 26.05], [-5.42, 4.05, 25.74], [-0.3, 5.96, 25.12], [-3.4, 2.52, 25.0], [-7.99, 4.04, 24.92], [-4.93, 7.25, 24.81], [0.92, 3.67, 24.72], [-1.37, 1.3, 23.82], [-1.64, 4.0, 23.82], [-6.21, 5.31, 23.51], [-2.04, 6.79, 23.38], [-4.07, 3.93, 22.83], [0.11, 5.34, 22.58], [-4.43, 6.65, 22.2], [-7.68, 3.33, 22.37], [-7.01, 6.96, 21.38], [-1.23, 3.3, 21.25], [-1.05, 0.57, 21.24], [-5.65, 2.19, 21.19], [-5.77, 4.77, 20.99], [-0.53, 6.91, 20.42], [-8.09, 4.73, 20.19], [-3.73, 3.64, 20.27], [-3.92, 6.35, 19.51], [-2.91, 2.8, 18.22], [-1.88, 4.91, 19.19], [-6.31, 6.03, 18.58], [-5.93, 3.17, 18.67], [2.74, 5.92, 18.67], [-0.06, 3.18, 18.39], [0.05, 6.04, 18.14]], "relaxed_positions_A": [[-6.0, 3.0, 6.55], [-4.51, 4.51, 7.82], [-6.01, 3.0, 9.41], [-4.5, 4.5, 10.85], [-6.01, 3.01, 12.43], [-4.51, 4.51, 13.87], [-6.0, 3.01, 15.49], [-4.45, 4.6, 16.86], [-6.0, 6.01, 6.55], [-4.51, 7.51, 7.82], [-6.01, 6.01, 9.41], [-4.5, 7.51, 10.85], [-6.01, 6.01, 12.42], [-4.51, 7.51, 13.86], [-6.0, 5.98, 15.46], [-4.54, 7.49, 16.91], [-3.0, 3.0, 6.55], [-1.5, 4.51, 7.82], [-3.0, 3.0, 9.41], [-1.5, 4.5, 10.85], [-3.01, 3.01, 12.41], [-1.51, 4.51, 13.81], [-3.05, 3.01, 15.43], [-1.55, 4.55, 16.68], [-3.0, 6.01, 6.55], [-4.51, 1.5, 7.82], [-3.0, 6.01, 9.41], [-4.5, 1.5, 10.85], [-3.01, 6.01, 12.4], [-4.52, 1.51, 13.84], [-3.02, 6.03, 15.4], [-1.57, 7.48, 16.76], [-9.01, 3.0, 6.55], [-7.51, 4.51, 7.82], [-0.0, 0.0, 9.41], [-7.51, 4.5, 10.85], [-6.0, 9.01, 12.41], [-7.5, 4.51, 13.85], [-8.98, 2.99, 15.39], [-7.54, 4.5, 16.82], [0.0, 3.0, 6.55], [1.5, 4.51, 7.82], [-0.0, 3.0, 9.41], [1.5, 4.5, 10.85], [0.0, 3.0, 12.4], [1.5, 4.51, 13.81], [-0.02, 3.02, 15.37], [1.52, 4.52, 16.68], [0.0, 6.01, 6.55], [-1.5, 1.5, 7.82], [-0.0, 6.01, 9.41], [-1.5, 1.5, 10.85], [-0.0, 6.01, 12.39], [-1.51, 1.51, 13.81], [-0.01, 6.02, 15.36], [-1.47, 1.49, 16.68], [-7.76, 3.03, 29.35], [-3.51, 4.56, 29.32], [-2.63, 7.57, 28.91], [-1.55, 3.15, 28.39], [-5.96, 4.45, 28.39], [-6.35, 7.19, 28.52], [0.49, 1.86, 27.62], [-2.91, 1.12, 27.57], [0.33, 4.49, 27.28], [-4.3, 6.03, 27.19], [-7.33, 2.57, 26.97], [-2.27, 4.56, 26.41], [2.2, 5.73, 26.17], [-2.31, 7.28, 26.11], [-5.39, 4.0, 25.8], [-0.27, 5.91, 25.18], [-3.37, 2.47, 25.06], [-7.96, 3.99, 24.97], [-4.9, 7.2, 24.87], [0.95, 3.62, 24.78], [-1.34, 1.25, 23.88], [-1.61, 3.95, 23.87], [-6.18, 5.26, 23.57], [-2.01, 6.74, 23.44], [-4.06, 3.88, 22.9], [0.15, 5.29, 22.64], [-4.38, 6.58, 22.23], [-7.64, 3.27, 22.41], [-6.95, 6.93, 21.48], [-1.18, 3.24, 21.33], [-0.99, 0.53, 21.32], [-5.63, 2.13, 21.2], [-5.75, 4.73, 21.02], [-0.46, 6.92, 20.49], [-8.06, 4.72, 20.22], [-3.69, 3.62, 20.34], [-3.86, 6.3, 19.45], [-2.95, 2.81, 18.25], [-1.81, 4.85, 19.3], [-6.33, 6.04, 18.66], [-5.93, 3.18, 18.69], [2.75, 5.9, 18.7], [-0.06, 3.17, 18.43], [0.05, 6.04, 18.21]], "largest_force_eV_per_A": 0.025}, "notes_on_the_results": {"warnings": ["The joined cell has rearranged, moving an atom of Cu in Cu₆Sn₅ by 1.7 Å, and another search could end elsewhere."]}, "run_times": ["structure search with the learned potential PET-MAD and D3 (100 atoms): 250 s on 16 vCPUs (AMD EPYC).", "r²SCAN+rVV10 relaxation of a slab in our DFT code, 7 runs (44 to 100 atoms): 44 to 876 s each on 16 vCPUs (AMD EPYC, Intel Xeon).", "r²SCAN+rVV10 single point of a slab in our DFT code, 7 runs (44 to 100 atoms): 89 to 328 s each on 16 vCPUs (AMD EPYC, Intel Xeon)."]}